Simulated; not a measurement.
{"formula": "YNi4Cu", "space_group": "P-6m2", "property": "optical response and colour of a metal", "method": {"name": "r²SCAN", "program": "dft", "known_error": "In our tests on 21 metals, its reflectance near 633 nm missed the measured one by 4 percentage points in the median, but by 19 to 28 in copper, TiN and AuAl₂, and in an earlier test by 38 in VN."}, "notes": ["The spectrum is that of independent particles, without local fields or spin–orbit coupling. The free electrons' damping isn't calculated, but taken as 0.1 eV. The transitions between bands are smeared by 0.1 eV, and their lifetimes, which would smooth peaks and dips, are left out.", "A reflectance is a flat surface's at normal incidence, and the colour is that of its mirror reflection in daylight. They and ε are means over polarisations. The film is free-standing and has that mean ε, and the sunlight is AM1.5G. The sphere is far smaller than the wavelength, and a value for a range is a mean over photon energy.", "These are the figures of the magnetic order that is given, and can change much with that order. The plasma energy and colour can be far off if the moments are false.", "The lowest plasmon is taken as the first energy at which ε₁ rises through zero with an ε₂ under 2, or under 5 if that zero is sharp. The strongest peak of energy loss can lie far higher. Over 8 eV ε₁ often grazes zero, so the plasmon can be many eV wide, and another zero could have counted. Its energy hasn't been tested against measurement."], "caution": "The crystal's structure or ground state is in some doubt; see the notes after the results.", "values": {"unscreened_plasma_energy_of_free_electrons_eV": 3.8, "least_unscreened_plasma_energy_over_polarisations_eV": 3.6, "polarisation_of_plasmon_and_onset": "along c", "lowest_plasmon_eV": 11.72, "interband_onset_eV": null, "reflectance_percent": {"450 nm": 57, "550 nm": 63, "633 nm": 64, "650 nm": 64}, "permittivity_at_633_nm": {"ε1": -8.4, "ε2": 23}, "interband_ε2": {"0.5 eV": 88, "0.75 eV": 57, "1 eV": 45, "1.25 eV": 40, "1.5 eV": 30, "2 eV": 22, "3 eV": 11, "5 eV": 5.8}, "plasmonic_quality_−ε1/ε2_at_633_nm": 0.37, "colour_CIELAB": {"L*": 83, "a*": 0, "b*": 5, "C*": 5}, "sunlight_absorbed_by_an_opaque_piece_percent": 35, "daylight_through_a_10_nm_film_percent": 23, "width_of_hyperbolic_range_eV": 0.0, "absorption_of_a_small_sphere_in_water_um2_per_um3": {"400 to 700 nm": 17, "700 to 1350 nm": 4.1}, "mean_interband_ε2_from_800_to_2500_nm": 49}, "structure": {"cell": {"a": 4.875, "c": 3.919}, "sites": [["Y", "1a", 0, 0, 0], ["Ni", "1c", "1/3", "2/3", 0], ["Ni", "3k", 0.4994, 0.5006, 0.5], ["Cu", "1e", "2/3", "1/3", 0]], "relaxed_in": "r²SCAN", "starting_structure": "a guess, made by putting other elements into another crystal's structure, and relaxing or resizing it with learned potentials"}, "ground_state": {"method": "r²SCAN", "program": "dft", "energy_above_hull_meV_per_atom": 2, "magnetic_order": "ferromagnetic"}, "notes_on_the_results": {"notes": ["The free electrons' plasma energy is 3.80 eV (3.6 across c and 4.2 along c). The plasmon is given for light polarised along c, where the crystal conducts best. That polarisation's ε₁ first rises through zero at 8.02 eV, but with an ε₂ of 2.1 that is too damped to count as a plasmon. With such a loss a zero counts only if its width is under a fifth of its energy, and this one's width is 3.43 eV. The lowest zero that is sharp, or has little loss, is the plasmon at 11.72 eV.", "For light polarised along c, the ε₂ of the transitions between bands is already over 1 at 0.3 eV, the lowest energy that is looked at, so no onset is given. A clear window, in which it stays under 1 just above the plasmon, is looked for only where the plasmon lies under 5 eV.", "At 633 nm, depending on the polarisation, it reflects 62% across c and 68% along c, a contrast of 6 points.", "The absorption of a small sphere of it in water has no strong, clear peak between 0.5 and 5 eV, but rises to 85 μm² per μm³ by 5 eV. The sphere's plasmon needs ε₁ near −3.5 and a small ε₂.", "The remaining notes are on the crystal's structure and ground state.", "DFT often gives a metal weak moments that the real one lacks, so this one's may not be real."]}, "run_times": {"this_property": ["r²SCAN single point with independent-particle optics (6 atoms, 1,300 k-points, 104 bands, k·p interpolation between the k-points, spin-polarised): 2.9 min on 4 vCPUs (AMD EPYC)."]}}